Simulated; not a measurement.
{"formula": "YSeF", "space_group": "P2_1/m", "property": "surface energy and band edges", "of": {"face": "(1 0 0)", "termination": "F, with Y at 0.19 Å beneath it as cut"}, "method": {"name": "r²SCAN on a slab, with HSE06 for the band edges that are marked so", "program": "dft", "known_error": "In our tests on ten faces, ionisation energies were on average 0.4 eV off in HSE06 and 0.8 in r²SCAN, and up to 1.1 and 1.7 too low (MgO), and seven faces' affinities 0.3 and 0.4 eV off on average, and up to 0.9 and 1.2; the surface energy is untested."}, "notes": ["The band edges are the crystal's own, and leave out the face's states in the gap.", "The slab is bare and stoichiometric. A learned potential (PET-OMat) chose its cut and starting positions, from which r²SCAN relaxed it, with its middle held. A reconstruction may have been missed.", "The remaining notes are on the crystal's structure and ground state.", "The gap in r²SCAN is typically 20 to 30% too narrow, by our tests."], "caution": "Some of these results are doubtful; see the notes after them.", "values": {"surface_energy_J_per_m2": 0.9, "ionisation_energy_eV": 5.88, "electron_affinity_eV": 3.31, "ionisation_energy_hse06_eV": 6.2, "electron_affinity_hse06_eV": 3.15, "gap_at_face_eV": 2.45, "empty_surface_states_below_conduction_bottom_eV": 0.12, "tensile_surface_stress_averaged_over_directions_N_per_m": -0.4, "outer_atoms_move_out_from_slab_middle_A": {"F": 1.15}}, "structure": {"cell": {"a": 9.982, "b": 4.086, "c": 13.033, "beta": 104.73}, "sites": [["Y", "2e", 0.0389, 0.25, 0.3799], ["Y", "2e", 0.377, 0.25, 0.8864], ["Y", "2e", 0.5443, 0.25, 0.3726], ["Y", "2e", 0.8831, 0.25, 0.8609], ["Se", "2e", 0.1602, 0.25, 0.9885], ["Se", "2e", 0.3289, 0.25, 0.4819], ["Se", "2e", 0.5868, 0.25, 0.7708], ["Se", "2e", 0.7579, 0.25, 0.2642], ["F", "2e", 0.0859, 0.25, 0.2062], ["F", "2e", 0.5503, 0.25, 0.0444], ["F", "2e", 0.9128, 0.25, 0.6935], ["F", "2e", 1.0189, 0.25, 0.5501]], "relaxed_in": "r²SCAN", "starting_structure": "a calculated one from the Materials Project", "slab": {"atoms": 72, "thickness_A": 29.0, "surface_cell": {"a": 4.09, "b": 13.03, "gamma": 90.0}}}, "ground_state": {"method": "r²SCAN", "program": "dft", "energy_above_hull_meV_per_atom": 12, "magnetic_order": "none"}, "notes_on_the_results": {"notes": ["Relaxing moves F atoms by up to 2.0 Å, so the values are of a face that has rearranged, and may no longer end as it was cut.", "The cut breaks 7.5 Y–F (2.37 Å) and 7.5 Y–Se (2.83 to 2.84 Å) bonds per nm², for the two new faces together.", "Another cut of this face, which the learned potential puts about as low or lower, wasn't calculated to the end or failed a check."]}, "run_times": {"this_property": ["The learned potential PET-OMat, first guess at the structure, which DFT may not use (24 atoms): 10 s on 4 vCPUs (Intel Xeon).", "The learned potential PET-OMat, screening and relaxations of candidate slabs, 3 runs (at most 128 atoms): from 1.9 min (1 face) to 6.3 min (13 faces) on 16 vCPUs (AMD EPYC), summing to 12 min.", "r²SCAN relaxation in a fixed cell, 6 runs (cell with vacuum): from 35 s (48 atoms, 8 k-points, 4 steps) to 1.8 min (120 atoms, 4 k-points, 6 steps) on 16 vCPUs (AMD EPYC), summing to 6.9 min.", "r²SCAN single point, 13 runs: from 10 s (24 atoms, 48 k-points) to 9.7 min (144 atoms, 35 k-points, cell with vacuum) on 16 vCPUs (AMD EPYC), summing to 22 min.", "r²SCAN single point, 4 runs: from 20 s (24 atoms, 30 k-points) to 39 s (48 atoms, 3 k-points, cell with vacuum) on 4 vCPUs (AMD EPYC), summing to 1.9 min.", "r²SCAN single point with band energies, 3 runs (cell with vacuum): from 84 s (72 atoms, 10 k-points, bands at 21 k-points) to 4.2 min (120 atoms, 6 k-points, bands at 14 k-points) on 16 vCPUs (AMD EPYC), summing to 7.3 min.", "r²SCAN single point with band energies (24 atoms, 18 k-points, bands at 1 k-point): 16 s on 4 vCPUs (AMD EPYC).", "HSE06 single point with band energies (24 atoms, 18 k-points, bands at 2 k-points): 42 s on 16 vCPUs (AMD EPYC).", "HSE06 single point, 3 runs (cell with vacuum): from 50 s (48 atoms, 3 k-points) to 2.1 min (72 atoms, 2 k-points) on 16 vCPUs (AMD EPYC), summing to 3.8 min.", "Together these used 14 vCPU-hours.", "These runs were for 4 cuts of its faces together."]}}